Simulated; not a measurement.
{"formula": "SrPt2Ga5", "space_group": "Immm", "property": "electric field gradients and quadrupole couplings", "method": {"name": "r²SCAN", "program": "dft", "known_error": "These runs use's own PAW data, which differ from the ground state's."}, "notes": ["The gradients are for atoms at rest. Vzz is the tensor's principal value of largest size. A coupling is the size of eQVzz/h, for the isotope's tabulated quadrupole moment Q (Stone, IAEA, INDC(NDS)-0833, 2021). A site's number counts its element's sites in the structure's order.", "Spin–orbit coupling is left out, which can move the gradients at and beside Pt. In our tests it moved some heavy elements' by next to nothing, and Bi's in Bi₂Se₃ by over half.", "We haven't compared a gradient at Pt with measurement, so the known error doesn't cover it."], "caution": "Some of these results are doubtful; see the notes after them.", "structure": {"cell": {"a": 4.124, "b": 7.266, "c": 10.103}, "sites": [["Sr", "2a", 0, 0, 0], ["Pt", "4j", 0.5, 0, 0.2625], ["Ga", "2d", 0.5, 0, 0.5], ["Ga", "8l", 0, 0.1933, 0.3513]], "relaxed_in": "r²SCAN", "starting_structure": "a calculated one from the Open Quantum Materials Database"}, "values": {"sites": {"Sr": {"Vzz_1e21_V_per_m2": 7.06, "asymmetry": 0.22, "isotope": "87Sr", "quadrupole_coupling_size_MHz": 52.0, "highest_NQR_line_MHz": 8.64}, "Pt": {"Vzz_1e21_V_per_m2": 5.27, "asymmetry": 0.47, "Vzz_axis": "along a"}, "Ga1": {"Vzz_1e21_V_per_m2": -15.5, "asymmetry": 0.01, "isotope": "69Ga", "quadrupole_coupling_size_MHz": 64.3, "highest_NQR_line_MHz": 32.1}, "Ga2": {"Vzz_1e21_V_per_m2": -5.25, "asymmetry": 0.55, "isotope": "69Ga", "quadrupole_coupling_size_MHz": 21.7, "highest_NQR_line_MHz": 11.4}}}, "ground_state": {"method": "r²SCAN", "program": "dft", "energy_above_hull_meV_per_atom": 25, "magnetic_order": "none"}, "notes_on_the_results": {"notes": ["By Löwdin's projections in the DFT code, Pt's d orbitals hold 8.98 electrons, and dxy + dx²−y² − (dxz + dyz)/2 − dz² is −0.04, with z along the axis of Vzz. These counts move charge from anions to cations, so they compare only between sites with like neighbours, and to about 0.03 electron. A positive imbalance makes Vzz more positive, but uneven p orbitals, which aren't counted, often outweigh it.", "The gradient at Pt is what is left of large parts that cancel.", "At Sr, Ga1 and Ga2, a coarser mesh of k-points may change the gradient by up to a quarter, or by 0.04 × 10²¹ V/m² where it is small."]}, "run_times": {"this_property": ["r²SCAN single point with electric field gradients (8 atoms, 2,560 k-points): 30 s on 4 vCPUs (AMD EPYC).", "r²SCAN single point with electric field gradients on a coarser k-mesh as a check (8 atoms, 1,536 k-points): 83 s on 4 vCPUs (Intel Xeon).", "r²SCAN single point (8 atoms, 576 k-points): 29 s on 4 vCPUs (AMD EPYC).", "Together these used 9.5 vCPU-minutes."]}}